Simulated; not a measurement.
{"formula": "CaTa2O6", "space_group": "Pnma", "property": "dielectric response", "method": {"name": "r²SCAN perturbation theory, at 0 K", "program": "dft", "known_error": "In our tests against measurements, in r²SCAN, electronic permittivities under 5, in transition metals' compounds, were typically 10% off (4 crystals), and static ones over 40 were from 6 to 130% too high, the largest worst (8, mostly measured at room temperature)."}, "notes": ["The indices and the reflectance, at normal incidence, hold well below the gap and above the vibrations, and the polarisability is by Clausius and Mossotti's relation. A single permittivity is a mean over directions, and the single index and the reflectance follow from the mean electronic permittivity. The principal indices are listed lowest first, and the birefringence is their spread.", "Tensors have x along a and y in the plane of a and b, and a Born tensor is that of the atom at its site's listed position, with a row for each direction of the field. An element's sites are numbered in the structure's order.", "The listed frequencies are harmonic, at Γ and transverse, with each degenerate set given once. Stability away from Γ wasn't calculated.", "The values leave out spin–orbit coupling.", "The remaining notes are on the crystal's structure and ground state.", "In a wide-gap oxide of Ti, V, Nb, Ta, Mo or W, the gap in r²SCAN is typically 0 to 15% below the measured edge of absorption, by our tests."], "structure": {"cell": {"a": 11.093, "b": 7.505, "c": 5.363}, "sites": [["Ca", "4c", 0.0419, 0.25, 0.0416], ["Ta", "8d", 0.1411, 0.5056, 0.538], ["O", "4c", 0.1449, 0.25, 0.4479], ["O", "4c", 0.378, 0.25, 0.1631], ["O", "8d", 0.0241, 0.5406, 0.2712], ["O", "8d", 0.2122, 0.061, 0.8704]], "relaxed_in": "r²SCAN", "starting_structure": "a measured one from the Crystallography Open Database"}, "values": {"static_permittivity": 40.1, "electronic_permittivity": 4.56, "ionic_permittivity": 35.5, "refractive_index": 2.13, "principal_refractive_indices": [2.029, 2.161, 2.211], "birefringence": 0.182, "reflectance_below_the_gap": 0.131, "electronic_polarisability_Å3_per_formula_unit": 14.5, "static_permittivity_tensor": [[42.0, 0, 0], [0, 62.5, 0], [0, 0, 15.7]], "electronic_permittivity_tensor": [[4.67, 0, 0], [0, 4.89, 0], [0, 0, 4.12]], "born_charges_e": [{"site": "Ca", "mean": 2.62, "tensor": [[2.33, 0, -0.15], [0, 2.4, 0], [-0.21, 0, 3.12]]}, {"site": "Ta", "mean": 6.9, "tensor": [[7.35, -0.02, 1.0], [-0.22, 7.82, 1.38], [-0.3, -0.38, 5.52]]}, {"site": "O1", "mean": -2.92, "tensor": [[-1.33, 0, -0.26], [0, -5.94, 0], [-0.05, 0, -1.5]]}, {"site": "O2", "mean": -2.9, "tensor": [[-1.55, 0, -0.17], [0, -5.62, 0], [-0.27, 0, -1.54]]}, {"site": "O3", "mean": -2.55, "tensor": [[-3.57, 0.09, -0.68], [0.12, -1.73, 0.13], [-0.3, 0.22, -2.35]]}, {"site": "O4", "mean": -2.74, "tensor": [[-3.5, 0.24, -2.02], [0.26, -1.51, -0.19], [-1.79, -0.16, -3.21]]}], "infrared_active_frequencies_cm-1": [64, 107, 125, 147, 161, 173, 176, 189, 200, 206, 213, 221, 226, 255, 259, 286, 313, 327, 344, 351, 355, 365, 392, 417, 422, 435, 437, 460, 474, 486, 495, 499, 534, 561, 638, 640, 733, 839, 893], "permittivity_that_each_adds": [0.0, 4.07, 11.4, 0.0, 0.01, 0.71, 0.43, 0.89, 0.09, 5.31, 5.01, 0.54, 1.06, 0.36, 0.0, 0.16, 0.94, 0.46, 0.14, 0.02, 0.02, 0.08, 0.51, 0.42, 0.57, 0.03, 0.1, 0.09, 0.11, 0.18, 0.0, 0.1, 0.38, 0.86, 0.01, 0.39, 0.01, 0.05, 0.0], "other_optical_frequencies_cm-1": [49, 53, 59, 83, 89, 103, 137, 143, 146, 160, 161, 168, 170, 171, 181, 187, 208, 208, 225, 227, 236, 242, 242, 248, 255, 264, 270, 281, 285, 290, 317, 320, 327, 332, 338, 360, 365, 374, 376, 389, 395, 396, 409, 447, 451, 466, 466, 472, 492, 500, 521, 535, 539, 555, 628, 635, 639, 645, 647, 652, 679, 681, 857, 873, 876, 906], "highest_polar_longitudinal_frequency_cm-1": 894}, "measured": ["Measured on CaTa2O6 (phase not stated): static permittivity 21.2 (ceramic, microwave frequency).", "Measured on CaTa2O6 (phase not stated): static permittivity 21.2 (microwave dielectric ceramic)."], "ground_state": {"method": "r²SCAN", "program": "dft", "energy_above_hull_meV_per_atom": 0, "magnetic_order": "none"}, "notes_on_the_results": {"notes": ["Of the 35.5 that the ions add to the mean permittivity, 11.4 comes from the vibration at 125 cm⁻¹ (kinetic energy 62% Ta and 28% O), 5.31 from that at 206 cm⁻¹ (56% O and 41% Ca) and 5.01 from that at 213 cm⁻¹ (69% O and 24% Ca). The lowest vibration that adds 0.1 or more is at 107 cm⁻¹ (64% Ta, 22% O and 14% Ca), and adds 4.07. The polar vibrations' mean frequency, weighted by what each adds and taken over inverse squares, is 156 cm⁻¹.", "The lowest optical vibration's kinetic energy is 93% Ta, and the highest one's 99% O.", "The structure's symmetry forbids piezoelectricity."]}, "run_times": {"this_property": ["r²SCAN DFPT Γ-point phonons, permittivity and Born charges with their ground state (36 atoms, 24 k-points, 128-point k-mesh for the field's response in a reduced basis): 25 min on 16 vCPUs (AMD EPYC)."]}}